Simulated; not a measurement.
{"title": "A matched pair for the selective deposition of Ru: Ru(tmm)(CO)₃, with IMe as the inhibitor, on Ru(0001) and on SiOCH", "precursor": "Ru(tmm)(CO)₃ [tricarbonyl(trimethylenemethane)ruthenium]", "inhibitor": "IMe [1,3-dimethylimidazol-2-ylidene]", "co-reactant": "H₂ [hydrogen]", "series": ["Selective deposition: Ru(tmm)(CO)₃ [tricarbonyl(trimethylenemethane)ruthenium], after each inhibitor, on two surfaces. The first is bare Ru(0001), and the second is methylated amorphous SiO₂ (a model of SiOCH), with 2.8 Si–CH₃ and 1.4 OH per nm²"], "method": "Plane-wave PAW DFT, on periodic slabs. Learned potentials quenched any glass and proposed the poses and paths, and r²SCAN+rVV10 refined the lowest, so it gives the structures, bond lengths and charges. The other functionals' energies are single points on those structures, with hybrids only where the slab has a gap. A lower pose or path may exist, and only a few sorts of first reaction were searched. On a layer those were up to three sorts at what is left of the surface, and one attack on the inhibitor.", "known_errors": "Such calculations failed our test of whether they predict a measured selectivity. A kinetic rule, which we fixed beforehand, turned their energies into a call of growth on one surface, on the other, or with no selectivity. It was right for 22 of 50 published cases (44%), where always saying “no selectivity” is right for 25. Of the 25 selective cases it got 6 and had 3 backwards, and it called 9 of the other 25 selective. Where all the functionals agreed it was right for 19 of 38. On 24 further cases it got 11, as does that same guess. This tests the slabs, the energies and that rule together, and says nothing of any one energy's accuracy. The simpler comparisons of rates that are given here weren't tested themselves, and neither they nor the methods' agreement should be read as a forecast of whether or where a film grows. Each surface is one small, ideal patch, which is taken to stay as it is. A rate is that of the most reactive site that was found, however scarce, so a face with few such sites can seem as reactive as one with many. Steps, grain boundaries, dirt, later reactions, the precursor's decomposition in the gas and the growth of nuclei are left out, so a ratio of first steps' rates isn't a film's selectivity. This method's transition states missed our check against measurements: r²SCAN+rVV10 put 18 of 19, mostly of small molecules on silicon and metals, lower against the gas than experiments do, and was off by 0.38 eV on average (76% of their mean size, or 3.7 decades in a rate at 250 °C), and rev-vdW-DF2 by 0.30 eV (59%). A second check judged r²SCAN+rVV10's mean errors by pass marks that we fixed beforehand. Its measurements are mostly of small molecules, and its desorptions mostly of weakly bound ones, near 200 K. The 55 free-energy barriers to desorption from metals were 22% off, mostly too high, which passes, but is no better than guessing one value for all (rev-vdW-DF2 was 30% off, mostly too low, and misses). Without Au and Ag r²SCAN+rVV10's error is 32%, which would miss. The 31 on bare oxides and graphite were 18% off, which passes (rev-vdW-DF2 was 29% off, and misses). The 20 prefactors of desorption were 1.5 decades off, mostly too high, which only just passes, but is no better than guessing one value for all. The 16 free-energy barriers to a first reaction on metals were 26% off, mostly too low, which misses (rev-vdW-DF2 was 26% off, mostly too low, and misses). The 14 free-energy barriers to a layer's decomposition on metals were 51% off, mostly too high, which misses, and is no better than guessing one value for all (rev-vdW-DF2 was 50% off, and misses). The worst was four times too high, in a perfect layer that left its fragments no free site, and 3 more layers gave no value. The 10 chances that a precursor reacts at a collision were 4.2 decades off, too high in 8, which misses, and is no better than guessing one value for all (rev-vdW-DF2 was 4.0 decades off, too high in 8, and misses). About half of those references are our estimates from the dose that saturates a face, whereas the calculation is for its best site. The 12 chances that H₂ or CH₄ reacts at a collision with a metal were 1.6 decades off, too high in 12, which passes (rev-vdW-DF2 was 1.0 decades off, too high in 10, and passes). The 43 full layers' densities were 27% off, which misses. On metals the outcome was right for 42 of 43 molecules that react on heating, and 18 of 27 that leave whole, which misses. Another 5 of its slowest cases hadn't ended. No rate was checked for a precursor of Mo, Ru or Hf, on a native oxide, or for any precursor on a layer. The SiOCH slab may not be in its lowest form. ", "definitions": "Energies are electronic ones, in eV, with no zero-point term. A binding energy, a top and a reaction energy count from the surface and the molecule apart, and are negative where they lie lower. A reaction's top is its highest saddle, or what stands in for one, and its products may lie higher still. Its barrier is that top above the whole molecule's bound state, as it's given. No barrier was searched between that state and the gas or a path's start, so the desorption barrier is taken as the binding's size. A reaction's values are those of the site where its path was followed, and its product may lie lower at another. A table of the fastest reaction's rates takes each method's own fastest at each temperature. But on a layer each reaction's way in from the gas was followed too, and gives the top where it's the harder step. A layer's loss counts from the intact layer, with any co-reactant apart. It's that of one of the better-held molecules, so a weaker one may go sooner, and the last ones later. A method that has no value for it is given r²SCAN+rVV10's in the fates. Those and the uptakes are a freshly dosed layer's, before any co-reactant. A star marks what is bound to the surface, and ·H a molecule or ligand that has taken up a hydrogen.", "rates": {"about": "Rates are by transition-state theory, from each named method's energies on r²SCAN+rVV10's structures, with a value for each temperature. The spread is the range of the methods' logarithms. rev-vdW-DF2 and optB88-vdW are close kin, so their agreement shows little. Gases are ideal, with their translation, rigid rotation, symmetry number and spin. Calculated vibrations are r²SCAN+rVV10's harmonic ones, of the whole molecule and of the surface's light atoms that it engages. A small imaginary one counts as real, and any under 50 cm⁻¹ is raised to that. Estimated vibrations come from a rule of ours, which turns a gas's rigid motions into soft vibrations and is fitted to calculated ones, so their prefactors are only typical ones. On 919 calculated states, most of them outside that fit, it misses the free energy's thermal part by 12% on average (about 13-fold in a rate at 280 °C), and by far more with bulky ligands, so it's shifted to match a like calculated state where there is one. For a bulky precursor that is bonded or reacting on an insulator's layer, that shift instead comes from fits of ours to how tightly its structure is held, made on about 4,000 calculated states. With each face left out in turn, they miss those states' thermal part by 5% on average (about threefold in a rate at 250 °C). They're less sure in the most crowded states, and at a top that is no saddle. On a conductor's layer the same fits are used, and are less sure, since they were made on insulators. They're corrected there by half of their mean miss on the clean face, for that precursor or else for others. Every site is taken to cover 0.2 nm², to match the calculated one, to ignore its neighbours and to trap each molecule that strikes it while it's empty. Desorption follows from that by detailed balance. “At once” marks a constant over kT/h, about 10¹³ s⁻¹, where this theory fails and no spread is given. A reaction's rate is how fast an unreacted site is converted for good, if that were its only reaction. A product can fall back until its by-product leaves, or until a further step uses it up, which is assumed to take a second. Only the time that a site spends unreacted is counted, so a rate can exceed that step's. A layer's group that leaves as a molecule counts as lost only once it's in the gas. An H atom that splits off an arriving molecule on a metal is assumed not to return. The rate includes the wait for a molecule, so it can't exceed the collisions, and methods that all reach that limit may still differ on the barrier. Tunnelling, other conformers and a weakly bound molecule's free gliding are left out, so the spread isn't the whole error. These are single steps on an ideal face, and not rates of growth.", "celsius": [150, 250, 350], "pressures_Pa": {"inhibitor": 100, "co-reactant": 100}}, "surfaces": {"Ru(0001)": {"is": "bare Ru(0001)", "work_function_eV": {"r²SCAN+rVV10": 5.15}}, "SiOCH": {"is": "methylated amorphous SiO₂ (a model of SiOCH), with 2.8 Si–CH₃ and 1.4 OH per nm²", "note": "This is one patch of 1.5 nm² of one glass, whose sites differ from each other and from other patches'. It has strained small rings, and hollows about 5 Å deep. Its methyls are all on top, where a real low-k film also has them inside, and often pores.", "slab's_band_edges_from_the_vacuum_eV": {"r²SCAN+rVV10": {"highest_filled": -7.73, "lowest_empty": -1.43}, "HSE06-D3(BJ)": {"highest_filled": -8.57, "lowest_empty": -1.24}}}}, "precursor_on_the_clean_surfaces": {"Ru(0001)": {"doubts": ["Some of these results are doubtful; see the notes after them."], "whole_molecule": {"held_by": "10 bonds between its C and the face's Ru, 3 bonds between its Ru and the face's Ru and 1 bond between its O and the face's Ru", "shortest_distances_Å": {"its C to the face's Ru": 2.0, "its Ru to the face's Ru": 2.66, "its O to the face's Ru": 2.19}, "its_most_stretched_bond": "Ru–C, by 61%", "bader_charge_of_the_bound_molecule_e": -1.39, "binding_energy_eV": {"r²SCAN+rVV10": -4.17, "rev-vdW-DF2": -3.54, "optB88-vdW": -3.2, "spread": "0.97 eV (23%)"}, "vibrations": "calculated", "desorption": {"log10_prefactor_per_second_at_250_C": 18.9, "log10_rate_constant_per_second": {"r²SCAN+rVV10": [-32.3, -22.5, -15.8], "rev-vdW-DF2": [-24.7, -16.3, -10.7], "optB88-vdW": [-20.7, -13.1, -8.0], "spread": [11.6, 9.4, 7.8]}}}, "fastest_reaction_by_r²SCAN+rVV10_at_250_C": {"equation": "Ru(tmm)(CO)₃ → C₇H₅O₃Ru* + H*, by C–H scission", "doubts": ["Its top is the highest structure on the lowest way through all that DFT's search calculated, and may be no true saddle.", "Some of these results are doubtful; see the notes after them."], "sort": "scission of one of its C–H bonds", "lengths_at_its_top_Å": {"C–H, parting": 1.57}, "bader_charge_of_the_gas's_atoms_at_its_end_e": -1.74, "reaction_energy_eV": {"r²SCAN+rVV10": -4.55, "rev-vdW-DF2": -3.88, "optB88-vdW": -3.49, "spread": "1.06 eV (23%)"}, "vibrations": "calculated", "log10_prefactor_per_second_at_250_C": 13.1, "notes_on_the_results": {"doubts": ["An approximate top stands in for its transition state, so its rate is rough."]}}, "other_reactions": [{"equation": "Ru(tmm)(CO)₃ → Ru(tmm)(CO)₂* + CO*", "doubts": ["Some of these results are doubtful; see the notes after them."], "r²SCAN+rVV10": {"reaction_energy_eV": -4.26}, "notes_on_the_results": {"doubts": ["At 250 °C its product mostly falls back.", "Its top has no imaginary vibration among the atoms that were moved, so it's very flat, or needs more of the face to move.", "Its reaction energy is that of a lower form of the product, to which no way was calculated."]}}], "notes_on_the_results": {"doubts": ["The bound molecule has a bond far longer than in the gas (Ru–C, by 61%), so it's only loosely called whole. Its binding, and the barriers that count from it, are those of a molecule that has already opened or partly come apart."]}}, "SiOCH": {"cell": "1.45 nm², 109 atoms before the gas, 1×1 k-points and 540 eV", "whole_molecule": {"held_by": "1 hydrogen bond between its O and the face's H", "shortest_distances_Å": {"its O to the face's H": 2.1}, "bader_charge_of_the_bound_molecule_e": 0.0, "binding_energy_eV": {"r²SCAN+rVV10": -0.62, "rev-vdW-DF2": -0.55, "optB88-vdW": -0.78, "HSE06-D3(BJ)": -0.7, "ωB97M-V": -0.64, "spread": "0.23 eV (37%)"}, "vibrations": "calculated", "desorption": {"log10_prefactor_per_second_at_250_C": 17.4, "log10_rate_constant_per_second": {"r²SCAN+rVV10": [11.4, 12.6, "at once"], "rev-vdW-DF2": [12.3, "at once", "at once"], "optB88-vdW": [9.5, 11.0, 12.0], "HSE06-D3(BJ)": [10.5, 11.8, 12.7], "ωB97M-V": [11.2, 12.4, "at once"], "spread": [2.8, null, null]}}}, "fastest_reaction_by_r²SCAN+rVV10_at_250_C": {"equation": "O–H* + Ru(tmm)(CO)₃ → O–Ru(CO)₃(tmm·H)*", "doubts": ["Some of these results are doubtful; see the notes after them."], "sort": "addition of the face's O–H to its tmm ligand and its Ru", "lengths_at_its_top_Å": {"O–H, parting": 0.99, "H–C, forming": 1.87, "Ru–O, forming": 2.7}, "bader_charge_of_the_gas's_atoms_at_its_end_e": 0.73, "reaction_energy_eV": {"r²SCAN+rVV10": -0.94, "rev-vdW-DF2": -0.77, "optB88-vdW": -1.09, "HSE06-D3(BJ)": -0.95, "ωB97M-V": -1.05, "spread": "0.32 eV (34%)"}, "vibrations": "calculated", "log10_prefactor_per_second_at_250_C": 13.0, "notes_on_the_results": {"doubts": ["By r²SCAN+rVV10 at 250 °C its product mostly falls back, so its rate rests on the assumed further step, and would be higher if that is quicker.", "Its saddle is very loose, or another motion's.", "Its reaction energy is that of a lower form of the product, to which no way was calculated."]}}, "other_reactions": [{"equation": "Ru(tmm)(CO)₃ → Ru(tmm)(CO)₂* + CO", "r²SCAN+rVV10": {"reaction_energy_with_the_by_product_in_the_gas_eV": 1.17}}]}}, "inhibitor_on_the_clean_surfaces": {"Ru(0001)": {"whole_molecule": {"held_by": "2 bonds between its N and the face's Ru and 5 bonds between its C and the face's Ru", "shortest_distances_Å": {"its N to the face's Ru": 2.07, "its C to the face's Ru": 2.12}, "its_most_stretched_bond": "N–C, by 7%", "bader_charge_of_the_bound_molecule_e": -0.5, "binding_energy_eV": {"r²SCAN+rVV10": -3.14, "rev-vdW-DF2": -2.76, "optB88-vdW": -2.58, "spread": "0.56 eV (18%)"}, "vibrations": "calculated", "desorption": {"log10_prefactor_per_second_at_250_C": 19.6, "log10_rate_constant_per_second": {"r²SCAN+rVV10": [-17.5, -10.4, -5.6], "rev-vdW-DF2": [-13.1, -6.8, -2.6], "optB88-vdW": [-11.0, -5.1, -1.1], "spread": [6.5, 5.3, 4.5]}}}, "fastest_reaction_by_r²SCAN+rVV10_at_250_C": {"equation": "IMe → C₅H₇N₂* + H*, by C–H scission", "doubts": ["Some of these results are doubtful; see the notes after them."], "sort": "scission of one of its C–H bonds", "lengths_at_its_top_Å": {"C–H, parting": 1.46}, "bader_charge_of_the_gas's_atoms_at_its_end_e": -0.5, "vibrations": "calculated", "log10_prefactor_per_second_at_250_C": 14.3, "notes_on_the_results": {"doubts": ["By r²SCAN+rVV10 at 250 °C its H could return within a second, so its rate holds only if that H is carried off.", "Its reaction energy is that of a lower form of the product, to which no way was calculated."]}}}, "SiOCH": {"cell": "1.45 nm², 109 atoms before the gas, 1×1 k-points and 540 eV", "whole_molecule": {"held_by": "1 hydrogen bond between its C and the face's H", "shortest_distances_Å": {"its C to the face's H": 1.59}, "bader_charge_of_the_bound_molecule_e": 0.16, "binding_energy_eV": {"r²SCAN+rVV10": -1.26, "rev-vdW-DF2": -1.23, "optB88-vdW": -1.44, "HSE06-D3(BJ)": -1.31, "ωB97M-V": -1.19, "spread": "0.25 eV (20%)"}, "vibrations": "calculated", "desorption": {"log10_prefactor_per_second_at_250_C": 17.2, "log10_rate_constant_per_second": {"r²SCAN+rVV10": [3.9, 6.4, 8.1], "rev-vdW-DF2": [4.1, 6.6, 8.3], "optB88-vdW": [1.7, 4.7, 6.7], "HSE06-D3(BJ)": [3.2, 5.9, 7.7], "ωB97M-V": [4.6, 7.1, 8.7], "spread": [2.9, 2.4, 2.0]}}}, "fastest_reaction_by_r²SCAN+rVV10_at_250_C": {"equation": "O–H* + IMe → O* and (IMe·H)*", "doubts": ["Some of these results are doubtful; see the notes after them."], "sort": "protonation of its carbene by the face's O–H", "lengths_at_its_top_Å": {"O–H, parting": 1.14, "H–C, forming": 1.45}, "bader_charge_of_the_gas's_atoms_at_its_end_e": 0.53, "vibrations": "calculated", "notes_on_the_results": {"doubts": ["By r²SCAN+rVV10 at 250 °C its product mostly falls back, so its rate rests on the assumed further step, and would be higher if that is quicker."]}}}}, "inhibitor_layers": {"Ru(0001)": {"form": "a layer of C₅H₇N₂ from IMe, held by C–Ru bonds (IMe → C₅H₇N₂* + ½ H₂)", "molecules_in_the_cell": 6, "molecules_per_nm2": 3.8, "height_Å": 5.3, "bonds_to_the_face": {"C–Ru": {"for_each_molecule": 2.2, "mean_Å": 2.13}}, "share_of_the_face_hidden_from_above": 0.98, "widest_opening_from_above_Å": 0.9, "widest_opening_with_one_missing_Å": 2.9, "energy_of_adding_the_first_eV": {"r²SCAN+rVV10": -2.67, "rev-vdW-DF2": -2.42, "optB88-vdW": -2.41, "spread": "0.26 eV (10%)"}, "loss_by_H₂": {"equation": "C₅H₇N₂* + H₂ → IMe + H*", "doubts": ["Some of these results are doubtful; see the notes after them."], "note": "In r²SCAN+rVV10 its top is crossed far faster than this, and the rate is set by the escape of what leaves.", "reaction_energy_with_the_by_product_adsorbed_eV": {"r²SCAN+rVV10": -0.37, "rev-vdW-DF2": -0.2, "optB88-vdW": -0.12, "spread": "0.25 eV (68%)"}, "reaction_energy_with_the_by_product_in_the_gas_eV": {"r²SCAN+rVV10": 1.47, "rev-vdW-DF2": 1.31, "optB88-vdW": 1.46, "spread": "0.16 eV (11%)"}, "the_same_with_the_product_settled_to_a_lower_form_which_the_rates_do_not_use_eV": {"r²SCAN+rVV10": 1.34, "rev-vdW-DF2": 1.17, "optB88-vdW": 1.31, "spread": "0.17 eV (13%)"}, "vibrations": "calculated", "notes_on_the_results": {"doubts": ["Its saddle is very loose, or another motion's.", "The layer is crowded, in that its weakest molecule gains 1.6 eV less than a lone one in r²SCAN+rVV10. Any one molecule's loss can relieve that, so a fast loss may only thin the layer."]}}}, "SiOCH": {"form": "a layer of C₅H₉N₂ from IMe, in place of some of the face's H (IMe + H* → C₅H₉N₂*)", "doubts": ["Some of these results are doubtful; see the notes after them."], "molecules_in_the_cell": 1, "molecules_per_nm2": 0.7, "height_Å": 1.5, "share_of_the_face_hidden_from_above": 0.21, "widest_opening_from_above_Å": 9.3, "face's_protons_left_in_the_cell": {"O–H": 1}, "energy_of_adding_the_first_eV": {"r²SCAN+rVV10": -1.6, "rev-vdW-DF2": -1.65, "optB88-vdW": -1.96, "HSE06-D3(BJ)": -1.59, "ωB97M-V": -1.65, "spread": "0.37 eV (23%)"}, "notes_on_the_results": {"doubts": ["By r²SCAN+rVV10 this form wouldn't be taken up in 100 s at 100 Pa and then stay for a second, between 100 and 300 °C, so the layer may not form.", "The layer that we call full hides 21% of the face, not counting the face's own groups, and has an opening 9.3 Å wide. One more molecule can be added, and only our criterion on its energy stops the layer there."]}}}, "precursor_on_a_full_layer": {"Ru(0001)": {"cell": "1.57 nm², with 184 atoms in the slab and its layer, 2×2 k-points and a cutoff of 540 eV", "whole_molecule": {"held_by": "no bond or hydrogen bond, going by distances", "shortest_distances_Å": {"its H to an inhibitor's C": 2.6}, "height_of_its_Ru_above_the_undisturbed_layer's_highest_heavy_atom_Å": 3.3, "bader_charge_of_the_bound_molecule_e": -0.05, "binding_energy_eV": {"r²SCAN+rVV10": -0.54, "rev-vdW-DF2": -0.45, "optB88-vdW": -0.64, "spread": "0.19 eV (35%)"}, "vibrations": "estimated", "desorption": {"log10_rate_constant_per_second": {"r²SCAN+rVV10": [12.4, "at once", "at once"], "rev-vdW-DF2": ["at once", "at once", "at once"], "optB88-vdW": [11.2, 12.5, "at once"]}}}}, "SiOCH": {"note": "These take the layer as given, though r²SCAN+rVV10 doesn't show it to stay at 150 or 250 or 350 °C.", "cell": "1.45 nm², with 124 atoms in the slab and its layer, 1×1 k-points and a cutoff of 540 eV", "not_searched": ["The products of an attack at a lone pair of the inhibitor's N didn't keep their bonds as DFT relaxed them."], "whole_molecule": {"held_by": "no bond or hydrogen bond, going by distances", "shortest_distances_Å": {"its Ru to the face's H": 2.79}, "height_of_its_Ru_above_the_undisturbed_layer's_highest_heavy_atom_Å": 2.3, "bader_charge_of_the_bound_molecule_e": 0.03, "binding_energy_eV": {"r²SCAN+rVV10": -0.55, "rev-vdW-DF2": -0.47, "optB88-vdW": -0.69, "HSE06-D3(BJ)": -0.58, "ωB97M-V": -0.59, "spread": "0.22 eV (40%)"}, "vibrations": "estimated", "desorption": {"log10_rate_constant_per_second": {"r²SCAN+rVV10": [12.3, "at once", "at once"], "rev-vdW-DF2": ["at once", "at once", "at once"], "optB88-vdW": [10.6, 12.0, 12.9], "HSE06-D3(BJ)": [11.9, 13.0, "at once"], "ωB97M-V": [11.9, 13.0, "at once"]}}}, "other_reactions": [{"equation": "Ru(tmm)(CO)₃ → Ru(tmm)(CO)₂* + CO", "doubts": ["Some of these results are doubtful; see the notes after them."], "r²SCAN+rVV10": {"reaction_energy_with_the_by_product_in_the_gas_eV": 0.97}, "notes_on_the_results": {"doubts": ["Its saddle wasn't followed down to the reactants and the products."]}}]}}, "precursor_on_a_layer_with_one_molecule_missing": {"Ru(0001)": {"cell": "1.57 nm², with 170 atoms in the slab and its layer, 2×2 k-points and a cutoff of 540 eV", "not_searched": ["The products of scission of its Ru–CO bond didn't keep their bonds as DFT relaxed them."], "whole_molecule": {"held_by": "no bond or hydrogen bond, going by distances", "shortest_distances_Å": {"its H to an inhibitor's H": 2.09}, "height_of_its_Ru_above_the_undisturbed_layer's_highest_heavy_atom_Å": 1.5, "bader_charge_of_the_bound_molecule_e": -0.07, "binding_energy_eV": {"r²SCAN+rVV10": -0.86, "rev-vdW-DF2": -0.7, "optB88-vdW": -0.98, "spread": "0.28 eV (33%)"}, "vibrations": "estimated", "desorption": {"log10_prefactor_per_second_at_250_C": 17.6, "log10_rate_constant_per_second": {"r²SCAN+rVV10": [8.6, 10.3, 11.5], "rev-vdW-DF2": [10.5, 11.9, 12.8], "optB88-vdW": [7.3, 9.2, 10.6], "spread": [3.2, 2.7, 2.2]}}}}, "SiOCH": "The cell holds one molecule, so this is the clean surface."}, "comparison": {"about": "These are calculated steps on ideal slabs, and no forecast of whether or where a film grows, even where the methods agree. A rule that we built on such steps called 22 of 50 published cases of selective deposition rightly (44%), where always saying “no selectivity” gets 25. What follows comes from the same states as the rates above. The precursor's uptake is how often an empty site gains it for at least a second. Where the bound molecule stays that long, every collision is assumed to count, less any that a calculated saddle before that state turns back. Otherwise it's the collisions times the chance of its likeliest reaction that leaves its central atom there. It has a range where a product can fall back or carry that atom off, or where the whole molecule, if it ignored its neighbours, would fill most sites but leaves within a second, as the further step that uses that state up takes a second or no time. Where r²SCAN+rVV10 has a by-product leave within that second, its calculated exit is the further step, and gives no range. By our own criterion the inhibitor stays where a lone molecule takes the layer's form within 100 s at 100 Pa, and then can't return to the gas within a second. A form that loses an H to a metal, or an acidic one to a bare metallic nitride's N or a metal's adsorbed O (whose hop to the metal is assumed), stays instead unless it's over 0.2 eV uphill in free energy, with that H adsorbed or gone as H₂ at 0.1 Pa, and always where we lack the H's energy. The layer is then taken to be complete, unless heat removes one of its molecules, or takes one over the top of a scission on a metal (other than a β hydrogen's), within a second, which may only thin it, and the precursor then has no rate. Nor has it where a form that wouldn't last crosses such a top, or loses one of two fragments other than H, sooner than it returns to the gas. Otherwise, where no form stays the surface is taken to be clean, though a few molecules may still break there, and where only another form does, whose layer wasn't calculated, the precursor has no rate. A layer is full by our own cut-off on what a further molecule gains, and a missing molecule's site is as it was before the inhibitor came. Further bonds, cross-links and reactions of a molecule's leftover ligands are left out, and only a few sorts of loss were searched. A form that has given off a by-product is assumed not to return, though on a hydroxylated oxide it might, by taking a neighbouring OH's proton.", "the_inhibitor's_fate": {"Ru(0001)": {"note": "These leave out its decomposition, which has no calculated rate.", "r²SCAN+rVV10": ["stays unless it decomposes", "stays unless it decomposes", "stays unless it decomposes"], "rev-vdW-DF2": ["stays unless it decomposes", "stays unless it decomposes", "stays unless it decomposes"], "optB88-vdW": ["stays unless it decomposes", "stays unless it decomposes", "stays unless it decomposes"]}, "SiOCH": {"note": "These leave out its decomposition, which has no calculated rate.", "r²SCAN+rVV10": ["doesn't stay", "doesn't stay", "doesn't stay"], "rev-vdW-DF2": ["has no known fate (its layer's energies and a lone molecule's disagree)", "doesn't stay", "doesn't stay"], "optB88-vdW": ["stays", "doesn't stay", "doesn't stay"], "HSE06-D3(BJ)": ["doesn't stay", "doesn't stay", "doesn't stay"], "ωB97M-V": ["has no known fate (its layer's energies and a lone molecule's disagree)", "doesn't stay", "doesn't stay"]}}, "log10_of_the_precursor's_uptake_on_Ru(0001)_over_that_on_SiOCH": {"without the inhibitor": {"r²SCAN+rVV10": [11.0, 10.3, "8.9 to 11.4"], "rev-vdW-DF2": [11.2, "9.9 to 11.8", "9.0 to 12.7"], "optB88-vdW": [8.2, "7.5 to 8.8", "7.0 to 10.2"], "spread": [3.0, 3.0, 2.5]}}, "at_250_C": {"the inhibitor": "By r²SCAN+rVV10, on Ru(0001) the inhibitor stays unless it decomposes, and on SiOCH it doesn't stay. On Ru(0001) no rate is given for the layer's loss by heat. The film's own surface is like Ru(0001), so in this model further doses of the inhibitor would fare on the film as they do there.", "without the inhibitor": "By r²SCAN+rVV10, on Ru(0001) the precursor binds by 4.2 eV and stays, and is assumed to be taken up at every collision, which is an upper limit, as any barrier on its way in is left out. On Ru(0001) its bound state already has a bond far longer than in the gas, and so is partly reacted. On SiOCH the precursor is taken up by reacting (O–H* + Ru(tmm)(CO)₃ → O–Ru(CO)₃(tmm·H)*), at about 10^-6 s⁻¹. On SiOCH that reaction may have an easier way than the one that is given, so the rate may be too low. Its calculated uptake is at least tenfold faster on Ru(0001) by all 3 methods."}}, "run_times": {"about": "Measured hours of all the calculations that this pair draws on, most of which other records share. A card is a GPU.", "programs": ["dft", "dft", "PET-MAD-S 1.6.0", "dft-python", "simple-dftd3 1.7"], "r²SCAN+rVV10": {"core_hours": 1338.02}, "rev-vdW-DF2": {"core_hours": 299.33}, "optB88-vdW": {"core_hours": 316.7}, "HSE06-D3(BJ)": {"core_hours": 30.74, "card_hours": 0.07}, "ωB97M-V": {"core_hours": 61.23, "card_hours": 0.15}, "searches, and other runs": {"core_hours": 509.06, "card_hours": 0.2}}}